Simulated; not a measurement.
{"formula": "CaAc2HfO6", "space_group": "P2_1/c", "property": "relaxed structure and formation energy", "method": {"name": "r²SCAN", "program": "dft", "known_error": "On oxides and halides in our tests, it missed measured formation enthalpies by 0.07 eV per atom and volumes by 1% on average."}, "notes": ["A learned potential took the relaxation's first steps, and DFT finished it. No distortion of lower symmetry was looked for, except any that an order of spins or orbitals brings, so the crystal may be unstable against one.", "The values with spin–orbit coupling rest on a further run, with no atom moved. All the others leave it out.", "The hull is built from a list of measured and predicted phases of these elements, in the same method. Most of those were relaxed by a learned potential and then loosely by DFT, which in a few left the potential's cell as it was.", "In our tests the cohesive energies of 22 transition metals missed by 0.4 eV per atom on average, and a compound carries its elements' errors in proportion.", "A label such as O1 counts that element's sites, in the structure's order.", "The formation energy is relative to fcc Ca, fcc Ac, hcp Hf and O₂ molecules.", "Our list of phases has no other structure of this formula, so none was compared.", "Actinium has no stable isotope, so this crystal is radioactive.", "The gap in r²SCAN is typically 20 to 30% too narrow, by our tests."], "values": {"formation_energy_eV_per_atom": -3.673, "energy_above_hull_meV_per_atom": 0, "cohesive_energy_eV_per_atom": 6.93, "band_gap_eV": 5.34, "gap_is_direct": false, "least_direct_gap_eV": 5.4, "density_g_per_cm3": 8.41, "volume_Å3_per_atom": 15.17, "magnetic_order": "none", "formation_energy_with_spin_orbit_eV_per_atom": -3.67, "band_gap_with_spin_orbit_eV": 5.31, "least_direct_gap_with_spin_orbit_eV": 5.36, "dimensions_of_bonding": 3, "is_polar": false, "nearest_neighbours_Å": {"Hf–O": 2.08, "Ca–O": 2.32, "Ac–O": 2.48}, "neighbours": {"Ca": "6 O (2 at 2.32 and 4 at 2.33 Å) [CaO₆ octahedron, angles 87 to 93°]", "Ac": "8 O at 2.48 to 3.06 Å [2 more O at 3.54 to 3.63 Å]", "Hf": "6 O (2 at 2.08, 2 at 2.09 and 2 at 2.10 Å) [HfO₆ octahedron]", "O1": "1 Hf at 2.08 Å, 1 Ca at 2.32 Å and 3 Ac (1 at 2.51, 1 at 2.83 and 1 at 3.00 Å)", "O2": "1 Hf at 2.10 Å, 1 Ca at 2.33 Å and 3 Ac (1 at 2.51, 1 at 2.79 and 1 at 3.06 Å)", "O3": "1 Hf at 2.09 Å, 1 Ca at 2.33 Å and 2 Ac at 2.48 and 2.60 Å"}, "shortest_distances_of_other_pairs_Å": {"Ca–Ac": 3.46, "Ac–Hf": 3.48}, "lowest_mixture_of_other_formulas": [{"formula": "Ac2Hf2O7", "space_group": "Fd-3m", "share_of_atoms": 0.55, "formation_energy_eV_per_atom": -3.814, "structure_is_by_analogy": true}, {"formula": "Ac2O3", "space_group": "P-3m1", "share_of_atoms": 0.25, "formation_energy_eV_per_atom": -3.6, "structure_is_from": "the Materials Project"}, {"formula": "CaO", "space_group": "Fm-3m", "share_of_atoms": 0.2, "formation_energy_eV_per_atom": -3.219, "structure_is_from": "the Materials Project"}], "energy_above_that_mixture_meV_per_atom": -32}, "structure": {"cell": {"a": 5.919, "b": 6.07, "c": 10.313, "beta": 125.04}, "sites": [["Ca", "2a", 0, 0, 0], ["Ac", "4e", 0.2368, 0.0462, 0.7485], ["Hf", "2d", 0.5, 0, 0.5], ["O", "4e", 0.1648, 0.1898, 0.4489], ["O", "4e", 0.2536, 0.7171, 0.4411], ["O", "4e", 0.3674, 0.0403, 0.2645]], "relaxed_in": "r²SCAN", "before_relaxation": {"source": "a calculated one from the Alexandria database", "space_group": "P2_1/c", "cell": {"a": 5.938, "b": 6.113, "c": 10.364, "beta": 124.95}, "sites": [["Ca", "2a", 0, 0, 0], ["Ac", "4e", 0.2352, 0.0479, 0.748], ["Hf", "2d", 0.5, 0, 0.5], ["O", "4e", 0.163, 0.1879, 0.4479], ["O", "4e", 0.2526, 0.7173, 0.4382], ["O", "4e", 0.3719, 0.044, 0.2655]]}}, "notes_on_the_results": {"notes": ["Through its 6 O, Ca shares faces with 2 Ac, edges with 4 Ac, and corners with 2 Ac and 6 Hf. Through its 8 O, Ac shares faces with 1 Ca and 1 Hf, edges with 2 Ca, 4 Ac and 2 Hf, and corners with 1 Ca, 6 Ac and 1 Hf. Through its 6 O, Hf shares faces with 2 Ac, edges with 4 Ac, and corners with 6 Ca and 2 Ac.", "The relaxed crystal is itself among the listed phases, one from Alexandria.", "No moments survive from a start with parallel spins.", "The band gap is indirect, from a point near k = (0.32, 0.07, −0.37) to Γ. The least direct gap lies at Γ. Here k is in the reciprocal axes of the conventional cell."]}, "run_times": {"relaxation_and_ground_state": ["The learned potential PET-MAD, first guess at the structure, which DFT may not use (20 atoms): 10 s on 4 vCPUs (AMD EPYC).", "r²SCAN single point, 2 runs (20 atoms): 27 s (24 k-points) and 1.9 min (36 k-points, spin-polarised) on 4 vCPUs (Intel Xeon).", "r²SCAN single point (20 atoms, 140 k-points): 48 s on 16 vCPUs (Intel Xeon).", "r²SCAN relaxation (20 atoms, 36 k-points, 7 steps): 25 s on 16 vCPUs (AMD EPYC).", "r²SCAN single point with band energies (20 atoms, 36 k-points, bands at 97 k-points): 56 s on 16 vCPUs (Intel Xeon).", "r²SCAN single point with band energies, 2 runs (20 atoms, 36 k-points): 35 s (bands at 20 k-points) and 55 s (bands at 15 k-points) on 4 vCPUs (Intel Xeon).", "r²SCAN+SOC single point with band energies (20 atoms, 24 k-points, bands at 12 k-points): 99 s on 16 vCPUs (Intel Xeon).", "Together these used 77 vCPU-minutes."]}}